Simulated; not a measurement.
{"formula": "Zr2RuPtBi2", "space_group": "I-42d", "property": "electric field gradients and quadrupole couplings", "method": {"name": "r²SCAN", "program": "dft", "known_error": "In our tests on 74 crystals, 83 quadrupole couplings of various elements lay typically 10% from the measured ones, and within 25% four times in five, though small ones can be far off."}, "notes": ["The gradients are for atoms at rest. Vzz is the tensor's principal value of largest size. A coupling is the size of eQVzz/h, for the isotope's tabulated quadrupole moment Q (Stone, IAEA, INDC(NDS)-0833, 2021, and for Bi arXiv:2503.19488). The gradients are calculated with harder PAW data than usual, which can change the gradients at elements other than Bi by about a tenth.", "Spin–orbit coupling is left out, which can move the gradients at and beside Pt and Bi. In our tests it moved some heavy elements' by next to nothing, and Bi's in Bi₂Se₃ by over half."], "caution": "Some of these results are doubtful; see the notes after them.", "structure": {"cell": {"a": 6.461, "c": 12.878}, "sites": [["Zr", "8d", 0.2462, 0.25, 0.125], ["Ru", "4a", 0, 0, 0], ["Pt", "4b", 0, 0, 0.5], ["Bi", "8d", 0.7591, 0.25, 0.125]], "relaxed_in": "r²SCAN", "starting_structure": "a calculated one from the Open Quantum Materials Database"}, "values": {"sites": {"Zr": {"Vzz_1e21_V_per_m2": 1.41, "asymmetry": 0.98, "isotope": "91Zr", "quadrupole_coupling_size_MHz": 6.01, "highest_NQR_line_MHz": 1.59}, "Ru": {"Vzz_1e21_V_per_m2": 0.47, "asymmetry": 0.0, "isotope": "101Ru", "quadrupole_coupling_size_MHz": 5.25, "highest_NQR_line_MHz": 1.58}, "Pt": {"Vzz_1e21_V_per_m2": null}, "Bi": {"Vzz_1e21_V_per_m2": -23.4, "asymmetry": 0.74, "Vzz_axis": "at 34° to its shortest bond (to Ru)", "isotope": "209Bi", "quadrupole_coupling_size_MHz": 239, "highest_NQR_line_MHz": 38.0}}}, "ground_state": {"method": "r²SCAN", "program": "dft", "energy_above_hull_meV_per_atom": 0, "magnetic_order": "none"}, "notes_on_the_results": {"notes": ["In 10²¹ V/m², Vzz comes out as −0.7 (asymmetry 0.00) at Pt. That isn't given as a value, since it's what is left of large parts that cancel, on which our codes have disagreed.", "By Löwdin's projections, Bi's p orbital along the axis of Vzz holds 1.23 electrons, and the two across it 1.19 each on average. These counts move charge from anions to cations, so they compare only between sites with like neighbours, and to about 0.03 electron. In our tests an imbalance of under 0.2 electron followed the gradient poorly.", "Where the asymmetry is near 1, Vzz's sign and axis say little.", "The remaining notes are on the crystal's structure and ground state.", "Spin–orbit coupling narrows the gap in r²SCAN little, if at all. In our tests on such compounds of Pb, Bi or Po, that gap was typically 20 to 30% narrower than HSE06's, which may itself be too wide."]}, "run_times": {"this_property": ["r²SCAN single point with electric field gradients (12 atoms, 147 k-points, 800 eV cutoff): 50 s on 4 vCPUs (AMD EPYC).", "r²SCAN single point (12 atoms, 147 k-points): 28 s on 4 vCPUs (AMD EPYC).", "Together these used 5.2 vCPU-minutes."]}}